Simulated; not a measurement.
{"formula": "Sr2V2O7", "space_group": "C2/m", "property": "point defect", "of": {"defect": "interstitial O"}, "method": {"name": "r²SCAN supercell at one k-point, searched from several starting structures in PBEsol, corrected for its size, and set against HSE06's band edges", "program": "VASP 6.6.1, with our DFT code for the band edges and the permittivity, and pydefect 0.10.1 for the correction"}, "notes": ["Charges from +4 to −2 were calculated, in a supercell of 55 atoms whose images lie 9.7 Å apart. There, at one mean-value k-point, away from Γ, VASP relaxed 24 defect structures with PBEsol, and then, with r²SCAN, the best at each charge that the defect held. A relaxation stops, often at its first step in the second functional, once it is predicted to gain under 4 meV more in the first or 8 meV in the second, and that gain is counted. One that runs out of steps may have up to 50 meV left. The size correction (after Kumagai and Oba) uses a static permittivity of 7.9 to 9.2 by axis.", "Each charge's spin was chosen at a k-point that splits degenerate levels, and in PBEsol unless another came close there, so a higher one may be the true one. Only its likeliest places were calculated, so a lower one may have been missed. Only the nearest neighbours are listed, so longer bonds may be left out.", "The remaining notes are on the crystal's structure and ground state.", "In our tests on thirteen oxides of pentavalent V, the gap in r²SCAN was from 13% narrower than the measured one to 30% wider, and more often wider."], "caution": "Some of these results are doubtful; see the notes after them.", "values": {"stable_charges": null, "transition_levels": null, "formation_energy_with_fermi_level_at_valence_band_top_eV": null, "formation_energy_with_fermi_level_in_mid_gap_eV": null}, "structure": {"cell": {"a": 7.604, "b": 9.711, "c": 4.994, "beta": 101.29}, "sites": [["Sr", "4g", 0, 0.3012, 0], ["V", "4i", 0.2186, 0, 0.4168], ["O", "2c", 0, 0, 0.5], ["O", "4i", 0.3717, 0, 0.7096], ["O", "8j", 0.2408, 0.143, 0.2331]], "relaxed_in": "r²SCAN", "starting_structure": "a calculated one from the Alexandria database"}, "ground_state": {"method": "r²SCAN", "program": "our DFT code", "energy_above_hull_meV_per_atom": 26, "magnetic_order": "none"}, "notes_on_the_results": {"notes": ["The band edges are HSE06's, by our DFT code, 4.9 eV apart. Aligned by the mean electrostatic potential, HSE06's valence-band top lies 0.70 eV below r²SCAN's, and its conduction-band bottom 0.53 eV above r²SCAN's, whose gap is 3.66 eV with the supercell's settings. Unless it is said below, a deep level stays put while those edges move, so its depth changes by that edge's shift.", "The defect's levels aren't settled, since at a charge of +4 the whole cell rearranged. Started from the same rearrangement, the perfect supercell gains nothing that matters in PBEsol, so the rearrangement is the defect's own, and reaches too far for this cell.", "The study goes on without counting those runs of the defect, so none of the numbers below is settled. That leaves no calculated state at a charge of +4, though one there may be stable. It may lie far lower, so any formation energy below may be far too high, and any charge beyond those that were calculated is a guess. As the Fermi level rises through the gap, the defect's charge goes from +2 to 0, then −1, then −2. (+2/0) lies 1.52 eV above the valence-band top and 3.38 eV below the conduction-band bottom. It takes more than one electron at once (negative U), and there the charge +1 lies 0.39 eV higher. (0/−1) isn't settled: it comes out 2.80 eV above the valence-band top and 2.09 eV below the conduction-band bottom, but would move towards the trapped hole's level by as much as that one is too deep. The crossing (0/−2) doesn't depend on that, and lies 2.94 eV above the valence-band top. (−1/−2) lies 3.07 eV above the valence-band top and 1.82 eV below the conduction-band bottom: its hole traps itself on a pair of O that were 2.35 Å apart. That comes from the closed shell's own orbital, counted from the band edge, which avoids the self-interaction that spreads such a carrier. This level moves with that edge, so HSE06's shift is no part of its depth.", "At a charge of −2, it has 2 V at 1.97 Å, 1 O at 2.35 Å and 2 Sr at 2.64 to 2.70 Å, and one O atom has moved 1.2 Å away from it. At a charge of 0, it has 1 O at 1.49 Å, and one O atom has moved 0.8 Å away from it. At a charge of +2, with two unpaired electrons and 95% of the atoms' spin on two O, it has 1 O at 1.23 Å, and 2 V atoms have moved 1.1 Å away from it. At a charge of −1 the defect has the trapped hole. It is shared by two O, which close from 2.35 to 2.08 Å and hold 38% of its orbital each.", "Formation energy, not settled: 1.83 eV with the Fermi level in mid-gap (−1.20 eV at the valence-band top and −2.08 eV at the conduction-band bottom), under the conditions of growth that favour the defect most, with a chemical potential, counted from the element at 0 K, of −1.10 eV for O, in equilibrium with O₂ gas at 1000 K and 1 bar. Under the conditions that favour it least, it costs 0.38 eV more. Where the energy is below zero, the defect would form until it had moved the Fermi level.", "At a charge of +2 the defect can capture an electron from the conduction-band bottom, which frees 2.99 eV. Its luminescence isn't settled, since its levels aren't, so these numbers are only for information. The atoms then move, by 7.2 amu^½ Å in mass-weighted distance, and give 1.59 eV to phonons, so the emission peaks at 1.39 eV. Of that relaxation, 0.23 eV is the correction for the cell's size, mostly for the ions' polarisation beyond it. The motion and its forces are only those within the cell. By the forces that set off that motion, the phonons' mean energy is 52 meV, and so the Huang–Rhys factor is 31. That makes the band 0.68 eV wide at half its height in the cold, and 0.78 eV at 300 K. The two states' parabolas cross 0.30 eV up, which is the classical barrier to capture without light. Any error in HSE06's gap passes into these energies. This capture is at the level (+2/+1), 1.91 eV above the valence-band top and 2.99 eV below the conduction-band bottom. That isn't among the levels above, since the state at a charge of +1 misses being stable by 0.39 eV where it comes nearest. In that state, with one unpaired electron and 87% of the atoms' spin on two O, it has 1 O at 1.31 Å, and 2 V atoms have moved 0.7 Å away from it.", "At a charge of +4 at least one starting structure didn't settle, or rearranged the whole cell, and is left out.", "These further numbers aren't settled. A state at a charge of +4 isn't counted, since the whole cell rearranged. If it is counted, then by r²SCAN's own states, at +4, +3, +2, +1, 0, −1 and −2, without the trapped one, the uncounted state at a charge of +4 misses being stable by 1.17 eV.", "The remaining notes are on the crystal's structure and ground state.", "The crystal lies 26 meV per atom above another structure of this formula, in space group P4_1."], "on_the_method": {"known_error": "This sort of defect wasn't checked systematically, but donors' levels deeper than 0.1 eV were 0.4 eV from measured ones on average, and anion vacancies' 0.6 eV; formation energies were 0.5 eV off for Schottky and Frenkel pairs, nearly all in halides, and a like calculation of neutral oxygen vacancies was 0.8 eV off."}}, "run_times": {"this_property": ["Our DFT code, r²SCAN single point (11 atoms, 48 k-points): 9 s on 4 vCPUs (AMD EPYC).", "Our DFT code, HSE06 single point with band energies (11 atoms, 36 k-points, bands at 4 k-points): 41 s on 16 vCPUs (AMD EPYC).", "Our DFT code, r²SCAN single point with band energies (11 atoms, 135 k-points, bands at 4 k-points): 10 s on 4 vCPUs (AMD EPYC).", "Our DFT code, r²SCAN DFPT Γ-point phonons, permittivity and Born charges with their ground state (11 atoms, 48 k-points, further k-points of its own for the field's response): 23 s on 16 vCPUs (AMD EPYC).", "pydefect, finite-size charge corrections, 36 runs: 2 to 3 s each on 4 vCPUs, summing to 76 s.", "Its runs, timed or not, include those on the perfect crystal, and any on an element, but not those behind its hull of competing phases."]}}